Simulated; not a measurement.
{"material": "amorphous SiO₂/largely crystalline HfO₂ with an oxide layer of 75% Y and 25% Rb", "family": "dipole layers between amorphous silica and largely crystalline hafnia", "design": {"dopant": "Y", "codopant": "Rb", "share": 25}, "added_cations_1e14_per_cm2": {"Rb": 1.81, "Y": 5.44}, "method": "Learned potentials made this structure. NEP89 quenched the two films, and PET-MAD relaxed them, and then, with every mass set to 25 u, melted the middle of the stack at 5000 K, held it at 3200 K for 4.5 ps, cooled it to 1400 K in 9 ps and then to 100 K, and relaxed it. r²SCAN at 500 eV (PAW, Γ point, dipole correction) then relaxed it for up to 12 steps, towards 0.12 eV/Å. Atoms tagged 0 stayed where the potentials put them, and those tagged 2 moved as one body. The undoped stacks' and crystalline oxides' values were calculated beforehand in the DFT code, with the same PAW files. A threshold shift is the vacuum step of a blank, which is the same stack with a layer of HfO₂, less this stack's.", "check_against_measurements": "This method missed its check: for six elements, differences between mean shifts were 0.32 V off, where 0.25 was allowed and predicting no change gives 0.44. That supports a large change's direction, and not its size. The other quantities are unchecked. No measured shift was compared for Rb. Measured with Y alone, in other stacks: −0.14 V for 0.1 nm of its oxide, and −0.22 V for 0.7 nm (Zheng et al., IEEE Transactions on Electron Devices, 2022).", "limits": "There is no silicon channel, gate metal or fixed charge, and the layer was put at the interface by hand. The potentials have no explicit long-range electrostatics. PET-MAD's energies favour large dipoles more than r²SCAN's do, so it probably exaggerates differences between layers. The slab's free faces can set its gap. The melt's height is fixed by an assumed volume for each oxide, which the added thickness mostly repeats.", "note": "This is one small glass. Its step scatters from glass to glass by 0.6 to 1.2 V, depending on the layer, so only the mean of many is a prediction. A state's shares are as the DFT code divides it among the atoms, and another division would give other shares.", "zero_of_the_shifts": "The blank only adds HfO₂ to HfO₂, which should shift nothing, yet its vacuum step lies 0.26 ± 0.05 V from that of the stack with no layer, for an unknown cause. So the zero of these shifts is unsure by about that much, and those from the blank were mostly more negative than the measured ones.", "threshold_shift_of_all_cells_V": {"mean": -1.014, "standard_error": 0.09, "cells": 125, "mean_from_the_stack_with_no_layer": -0.749}, "r2SCAN": {"vacuum_step_hafnia_less_silica_eV": -0.906, "slab_gap_eV": 4.128, "highest_filled_state_shares": {"O": 0.94, "Si": 0.0, "Hf": 0.05, "Rb": 0.0, "Y": 0.01}, "lowest_empty_state_shares": {"O": 0.4, "Si": 0.0, "Hf": 0.6, "Rb": 0.0, "Y": 0.0}, "threshold_shift_V": -0.712, "largest_force_left_eV_per_angstrom": 0.054, "dopants": {"Rb": {"effective_coordination_number": 6.49, "oxygen_bond_angstrom": 3.067, "share_of_its_oxygens_on_Si": 0.71, "share_of_its_oxygens_on_Hf": 0.41}, "Y": {"effective_coordination_number": 5.48, "oxygen_bond_angstrom": 2.271, "share_of_its_oxygens_on_Si": 0.48, "share_of_its_oxygens_on_Hf": 0.66}}, "Si_O_Si_bridges": 41, "oxygens_on_one_Si": 14, "O_O_bonds": 0}, "structure_from_the_learned_potentials": {"cell_angstrom": [10.5, 10.5, 29.0], "elements": "O O O O Si O Si O O O O O Si O O Si Si Si O Si Si O O O Si O Si O O Si O O O Si O O O O O Si Si O O Si O O O O O Si Si O O O O O O Si Si O Si O O O Si Si O O Si O O Si O O Hf Hf O O O O O O O O O Hf Hf O Hf O Hf Hf Hf Hf O O Hf O Hf O O O O O O O O Hf Hf O Hf Hf Hf O O O Hf O O O O O O Hf O Hf O O O O O O Hf Hf O O O Hf O O O O Hf Hf Rb O Y O Y O Y O O Y O O O Rb O Y O Y", "tags": "101100001101111010111001000011101101111100010001011101000000111001010010112112121122211212111222212212111212222211222221211211111212212111122212111111111111111111", "positions_angstrom": [[3.134, 8.102, 10.047], [8.443, 6.073, 7.69], [5.009, 5.706, 13.293], [5.699, 10.404, 12.024], [9.724, 2.888, 8.172], [2.887, 0.908, 7.876], [4.263, 3.494, 6.844], [10.034, 6.24, 5.68], [0.748, 9.281, 9.961], [0.548, 4.771, 11.889], [4.219, 4.968, 6.177], [10.192, 6.55, 9.98], [3.448, 1.81, 9.105], [4.5, 6.021, 10.671], [6.46, 7.28, 11.764], [7.697, 0.242, 5.701], [0.08, 3.406, 12.672], [8.454, 5.959, 6.057], [7.006, 1.841, 10.746], [0.883, 6.038, 10.955], [4.945, 6.75, 12.072], [3.634, 6.554, 8.039], [2.22, 6.694, 5.874], [9.151, 0.385, 11.439], [1.938, 1.7, 6.79], [7.77, 4.581, 5.467], [6.352, 8.117, 5.961], [4.83, 7.526, 5.817], [7.922, 5.565, 10.255], [5.977, 0.554, 10.594], [3.449, 2.028, 14.372], [3.028, 2.708, 6.088], [8.886, 8.764, 8.842], [9.111, 5.676, 9.133], [8.655, 2.882, 6.984], [9.348, 1.928, 9.436], [2.353, 9.848, 12.076], [8.88, 7.27, 12.257], [2.352, 2.009, 10.219], [8.615, 1.815, 10.91], [7.491, 9.409, 8.344], [9.236, 10.458, 5.258], [0.541, 7.594, 7.775], [7.202, 10.473, 15.347], [6.641, 9.567, 5.229], [3.904, 3.24, 8.436], [10.012, 4.357, 8.806], [6.789, 9.88, 9.747], [6.643, 8.289, 7.544], [3.364, 6.553, 9.602], [6.353, 5.027, 14.056], [7.979, 9.943, 14.076], [7.672, 0.173, 7.336], [3.059, 3.421, 19.025], [0.144, 10.117, 7.543], [0.609, 8.67, 5.374], [5.844, 3.1, 6.673], [0.024, 8.908, 8.623], [0.727, 7.261, 6.175], [7.322, 1.73, 5.149], [7.797, 6.214, 11.766], [9.218, 2.97, 11.859], [2.098, 5.617, 9.954], [1.306, 0.767, 5.618], [0.179, 10.134, 5.912], [2.586, 8.353, 11.559], [0.671, 2.4, 7.591], [7.425, 5.014, 12.786], [3.73, 6.478, 6.441], [7.495, 7.1, 5.415], [4.746, 1.078, 9.734], [7.357, 3.101, 6.056], [5.478, 0.527, 17.874], [10.112, 2.714, 19.189], [7.421, 7.156, 23.423], [8.515, 3.949, 19.578], [7.12, 5.446, 19.626], [8.569, 1.907, 23.85], [6.964, 2.614, 19.7], [8.895, 3.658, 22.038], [3.445, 9.185, 15.712], [0.646, 8.44, 17.722], [3.318, 5.403, 23.848], [0.921, 3.654, 21.845], [0.882, 8.906, 23.803], [3.026, 10.303, 19.967], [1.506, 2.101, 14.939], [8.57, 8.905, 23.851], [4.981, 3.615, 19.504], [6.169, 3.659, 21.838], [5.046, 9.264, 16.954], [9.119, 2.037, 17.191], [3.87, 7.244, 19.424], [7.421, 3.657, 23.424], [3.324, 8.91, 23.847], [6.128, 8.908, 23.792], [4.76, 8.909, 22.317], [1.572, 0.615, 18.91], [10.012, 8.907, 22.328], [3.324, 1.907, 23.847], [4.582, 5.509, 20.205], [3.64, 3.657, 22.03], [2.278, 6.33, 18.763], [8.459, 7.125, 18.104], [5.408, 3.891, 17.602], [3.645, 7.157, 22.038], [8.275, 0.794, 18.555], [4.76, 1.909, 22.317], [7.424, 0.155, 23.424], [0.88, 1.908, 23.805], [10.012, 1.908, 22.33], [2.174, 3.655, 23.427], [6.533, 0.541, 19.582], [8.36, 3.982, 17.596], [8.893, 7.16, 22.032], [6.124, 5.408, 23.795], [2.174, 7.157, 23.428], [6.171, 7.155, 21.836], [0.923, 7.16, 21.844], [2.179, 8.53, 20.201], [3.644, 0.159, 22.03], [5.169, 7.379, 17.836], [6.934, 5.969, 15.211], [2.178, 0.156, 23.429], [7.221, 9.087, 19.568], [7.95, 7.284, 20.032], [9.717, 8.577, 20.163], [0.467, 2.954, 16.635], [4.623, 1.589, 20.211], [0.876, 5.411, 23.796], [7.192, 9.305, 16.509], [8.566, 5.409, 23.847], [4.758, 5.406, 22.319], [1.52, 2.523, 18.331], [6.128, 1.91, 23.791], [4.687, 9.051, 20.265], [9.802, 5.677, 20.158], [0.724, 7.313, 19.474], [3.363, 9.429, 18.142], [8.897, 0.157, 22.038], [0.922, 0.156, 21.848], [6.172, 0.156, 21.838], [1.749, 10.042, 16.866], [10.008, 5.41, 22.323], [4.067, 3.352, 12.007], [3.924, 7.945, 12.493], [0.93, 0.644, 11.018], [7.641, 1.459, 15.891], [6.778, 5.722, 17.334], [2.608, 1.577, 16.766], [5.076, 2.275, 16.04], [1.132, 2.145, 12.683], [5.887, 3.59, 14.55], [7.846, 9.225, 12.15], [10.282, 0.38, 16.859], [5.548, 0.129, 15.151], [1.435, 7.252, 11.901], [9.949, 5.992, 15.438], [1.5, 0.142, 14.826], [9.015, 9.321, 17.953], [0.05, 3.63, 14.25], [3.669, 10.331, 13.868]]}, "structure_after_r2SCAN": {"cell_angstrom": [10.5, 10.5, 29.0], "elements": "O O O O Si O Si O O O O O Si O O Si Si Si O Si Si O O O Si O Si O O Si O O O Si O O O O O Si Si O O Si O O O O O Si Si O O O O O O Si Si O Si O O O Si Si O O Si O O Si O O Hf Hf O O O O O O O O O Hf Hf O Hf O Hf Hf Hf Hf O O Hf O Hf O O O O O O O O Hf Hf O Hf Hf Hf O O O Hf O O O O O O Hf O Hf O O O O O O Hf Hf O O O Hf O O O O Hf Hf Rb O Y O Y O Y O O Y O O O Rb O Y O Y", "tags": "101100001101111010111001000011101101111100010001011101000000111001010010112112121122211212111222212212111212222211222221211211111212212111122212111111111111111111", "positions_angstrom": [[3.096, 8.136, 10.008], [8.443, 6.073, 7.69], [4.966, 5.786, 13.27], [5.706, 10.418, 12.01], [9.724, 2.888, 8.172], [2.887, 0.908, 7.876], [4.263, 3.494, 6.844], [10.034, 6.24, 5.68], [0.731, 9.306, 9.964], [0.503, 4.824, 11.889], [4.219, 4.968, 6.177], [10.179, 6.578, 9.961], [3.434, 1.815, 9.105], [4.491, 6.071, 10.646], [6.443, 7.328, 11.731], [7.697, 0.242, 5.701], [-0.001, 3.459, 12.645], [8.454, 5.959, 6.057], [6.976, 1.863, 10.689], [0.861, 6.078, 10.951], [4.925, 6.815, 12.04], [3.634, 6.554, 8.039], [2.22, 6.694, 5.874], [9.114, 0.428, 11.442], [1.938, 1.7, 6.79], [7.77, 4.581, 5.467], [6.352, 8.117, 5.961], [4.83, 7.526, 5.817], [7.912, 5.589, 10.242], [5.963, 0.56, 10.576], [3.364, 2.121, 14.34], [3.028, 2.708, 6.088], [8.886, 8.763, 8.833], [9.108, 5.678, 9.131], [8.655, 2.882, 6.984], [9.341, 1.92, 9.42], [2.325, 9.903, 12.038], [8.854, 7.294, 12.253], [2.329, 2.025, 10.206], [8.577, 1.843, 10.882], [7.491, 9.409, 8.344], [9.236, 10.458, 5.258], [0.541, 7.594, 7.775], [7.135, 10.586, 15.306], [6.641, 9.567, 5.229], [3.904, 3.24, 8.436], [10.012, 4.357, 8.806], [6.779, 9.885, 9.734], [6.643, 8.289, 7.544], [3.34, 6.583, 9.593], [6.301, 5.093, 14.024], [7.952, 10.033, 14.066], [7.672, 0.173, 7.336], [2.987, 3.528, 18.962], [0.144, 10.117, 7.543], [0.609, 8.67, 5.374], [5.844, 3.1, 6.673], [0.024, 8.908, 8.623], [0.727, 7.261, 6.175], [7.322, 1.73, 5.149], [7.769, 6.249, 11.745], [9.16, 3.032, 11.797], [2.08, 5.643, 9.96], [1.306, 0.767, 5.618], [0.179, 10.134, 5.912], [2.558, 8.409, 11.52], [0.671, 2.4, 7.591], [7.367, 5.052, 12.753], [3.73, 6.478, 6.441], [7.495, 7.1, 5.415], [4.717, 1.068, 9.73], [7.357, 3.101, 6.056], [5.401, 0.658, 17.812], [10.037, 2.832, 19.154], [7.354, 7.297, 23.356], [8.451, 4.075, 19.533], [7.049, 5.57, 19.573], [8.502, 2.047, 23.784], [6.896, 2.737, 19.652], [8.828, 3.799, 21.971], [3.384, 9.274, 15.664], [0.578, 8.577, 17.671], [3.251, 5.544, 23.782], [0.854, 3.794, 21.778], [0.815, 9.047, 23.737], [2.968, 10.448, 19.906], [1.413, 2.175, 14.915], [8.503, 9.045, 23.784], [4.907, 3.746, 19.449], [6.102, 3.799, 21.772], [4.976, 9.376, 16.907], [9.04, 2.168, 17.124], [3.805, 7.386, 19.367], [7.354, 3.797, 23.358], [3.257, 9.051, 23.78], [6.061, 9.049, 23.725], [4.693, 9.049, 22.251], [1.49, 0.727, 18.865], [9.945, 9.048, 22.262], [3.256, 2.048, 23.78], [4.502, 5.643, 20.134], [3.573, 3.797, 21.963], [2.219, 6.478, 18.692], [8.375, 7.26, 18.039], [5.342, 4.009, 17.551], [3.578, 7.298, 21.971], [8.194, 0.93, 18.475], [4.693, 2.049, 22.251], [7.357, 0.296, 23.357], [0.812, 2.049, 23.739], [9.945, 2.048, 22.263], [2.107, 3.796, 23.361], [6.458, 0.67, 19.52], [8.29, 4.104, 17.551], [8.826, 7.3, 21.966], [6.057, 5.548, 23.728], [2.107, 7.297, 23.362], [6.104, 7.296, 21.77], [0.856, 7.3, 21.777], [2.13, 8.662, 20.146], [3.577, 0.3, 21.964], [5.111, 7.502, 17.781], [6.886, 6.052, 15.16], [2.111, 0.297, 23.363], [7.164, 9.218, 19.504], [7.884, 7.409, 19.968], [9.657, 8.708, 20.094], [0.404, 3.105, 16.603], [4.556, 1.712, 20.144], [0.809, 5.552, 23.729], [7.122, 9.436, 16.481], [8.499, 5.55, 23.781], [4.69, 5.547, 22.253], [1.439, 2.633, 18.283], [6.061, 2.05, 23.724], [4.632, 9.198, 20.196], [9.73, 5.811, 20.097], [0.675, 7.444, 19.435], [3.301, 9.559, 18.089], [8.83, 0.297, 21.972], [0.855, 0.296, 21.782], [6.104, 0.297, 21.771], [1.683, 10.138, 16.82], [9.941, 5.551, 22.257], [4.004, 3.437, 11.991], [3.902, 8.009, 12.443], [0.88, 0.687, 11.014], [7.561, 1.58, 15.829], [6.717, 5.837, 17.291], [2.512, 1.665, 16.719], [5.0, 2.376, 16.016], [1.062, 2.212, 12.652], [5.825, 3.662, 14.515], [7.827, 9.261, 12.166], [10.224, 0.528, 16.775], [5.486, 0.23, 15.093], [1.419, 7.3, 11.882], [9.877, 6.155, 15.304], [1.442, 0.219, 14.766], [8.959, 9.454, 17.919], [-0.085, 3.673, 14.22], [3.595, 10.434, 13.844]]}, "run_times": ["melt and quench of 2 cells with the learned potential PET-MAD, 64 runs (162 atoms): 2,376 to 4,956 s each on 4 vCPUs (AMD EPYC, Intel Xeon).", "r²SCAN relaxation, 126 runs (162 atoms): 130 to 880 s each on 16 vCPUs (AMD EPYC, Intel Xeon).", "HSE06 single point, 4 runs (162 atoms): 788 to 1,684 s each on 16 vCPUs (Intel Xeon)."]}